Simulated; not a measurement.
{"material": "amorphous SiO₂/largely crystalline HfO₂ with an oxide layer of 75% V and 25% Lu", "family": "dipole layers between amorphous silica and largely crystalline hafnia", "design": {"dopant": "Lu", "codopant": "V", "share": 75}, "added_cations_1e14_per_cm2": {"Lu": 1.81, "V": 5.44}, "method": "Learned potentials made this structure. NEP89 quenched the two films, and PET-MAD relaxed them, and then, with every mass set to 25 u, melted the middle of the stack at 5000 K, held it at 3200 K for 4.5 ps, cooled it to 1400 K in 9 ps and then to 100 K, and relaxed it. r²SCAN at 500 eV (PAW, Γ point, dipole correction) then relaxed it for up to 12 steps, towards 0.12 eV/Å. Atoms tagged 0 stayed where the potentials put them, and those tagged 2 moved as one body. The undoped stacks' and crystalline oxides' values were calculated beforehand in the DFT code, with the same PAW files. A threshold shift is the vacuum step of a blank, which is the same stack with a layer of HfO₂, less this stack's.", "check_against_measurements": "This method missed its check: for six elements, differences between mean shifts were 0.32 V off, where 0.25 was allowed and predicting no change gives 0.44. That supports a large change's direction, and not its size. The other quantities are unchecked. No measured shift was compared for Lu. No measured shift was compared for V.", "limits": "There is no silicon channel, gate metal or fixed charge, and the layer was put at the interface by hand. The potentials have no explicit long-range electrostatics. PET-MAD's energies favour large dipoles more than r²SCAN's do, so it probably exaggerates differences between layers. The slab's free faces can set its gap. The melt's height is fixed by an assumed volume for each oxide, which the added thickness mostly repeats.", "note": "This is one small glass. Its step scatters from glass to glass by 0.6 to 1.2 V, depending on the layer, so only the mean of many is a prediction. A state's shares are as the DFT code divides it among the atoms, and another division would give other shares.", "zero_of_the_shifts": "The blank only adds HfO₂ to HfO₂, which should shift nothing, yet its vacuum step lies 0.26 ± 0.05 V from that of the stack with no layer, for an unknown cause. So the zero of these shifts is unsure by about that much, and those from the blank were mostly more negative than the measured ones. This layer's mean shift is negative from the blank and positive from the stack with no layer, so the calculation doesn't show which way it moves a threshold.", "threshold_shift_of_all_cells_V": {"mean": -0.112, "standard_error": 0.066, "cells": 127, "mean_from_the_stack_with_no_layer": 0.15}, "r2SCAN": {"vacuum_step_hafnia_less_silica_eV": -1.954, "slab_gap_eV": 2.192, "highest_filled_state_shares": {"O": 0.9, "Si": 0.03, "Hf": 0.0, "V": 0.0, "Lu": 0.07}, "lowest_empty_state_shares": {"O": 0.25, "Si": 0.01, "Hf": 0.0, "V": 0.73, "Lu": 0.0}, "threshold_shift_V": 0.314, "largest_force_left_eV_per_angstrom": 0.112, "dopants": {"Lu": {"effective_coordination_number": 5.15, "oxygen_bond_angstrom": 2.151, "share_of_its_oxygens_on_Si": 0.18, "share_of_its_oxygens_on_Hf": 0.55}, "V": {"effective_coordination_number": 3.91, "oxygen_bond_angstrom": 1.717, "share_of_its_oxygens_on_Si": 0.17, "share_of_its_oxygens_on_Hf": 0.57}}, "Si_O_Si_bridges": 45, "oxygens_on_one_Si": 6, "O_O_bonds": 0}, "HSE06_on_that_structure": {"vacuum_step_hafnia_less_silica_eV": -2.043, "slab_gap_eV": 3.376}, "structure_from_the_learned_potentials": {"cell_angstrom": [10.5, 10.5, 30.0], "elements": "O O Si O Si O Si O O O O Si O Si O O Si O O O O O O Si O O O O Si O O O Si Si Si O O Si O O Si O Si O O Si Si O O Si O Si Si O Si Si O O O O O O O O O O O Si O O Si Si O O Hf Hf O O O Hf Hf O O O O Hf Hf O Hf O Hf Hf O O O O O O O Hf Hf O O O O O O O O O Hf Hf O O O Hf Hf O O Hf O Hf O O O O Hf O Hf Hf O Hf Hf O O O O O Hf O Hf O O O O O O V O O O O O O O O V O Lu O V O V O O V O O V Lu", "tags": "00001100111011010101000000110000100001011011001110101111010001100100101011122122111212212221211121221111211112211212122221222111222112221212122111111111111111111111111111", "positions_angstrom": [[2.664, 7.051, 7.603], [5.564, 3.476, 8.075], [6.219, 0.589, 7.105], [2.446, 10.055, 9.015], [4.343, 4.034, 11.854], [8.047, 10.451, 10.319], [6.163, 3.412, 6.574], [1.375, 8.033, 5.57], [5.893, 9.293, 14.572], [6.681, 6.747, 10.281], [9.134, 9.299, 12.366], [8.824, 4.387, 7.392], [5.072, 5.473, 12.061], [5.504, 1.341, 12.178], [7.292, 1.156, 8.217], [0.025, 6.874, 12.447], [5.41, 6.345, 6.081], [4.107, 6.994, 10.02], [6.736, 7.254, 5.771], [0.134, 10.196, 10.251], [0.376, 8.959, 7.822], [8.032, 5.595, 8.072], [9.531, 3.603, 8.632], [0.558, 3.048, 8.654], [3.46, 4.846, 8.653], [6.916, 9.828, 6.37], [4.799, 2.729, 12.703], [5.686, 1.07, 10.556], [0.179, 8.973, 6.224], [4.008, 6.889, 5.387], [3.392, 2.081, 8.675], [5.607, 4.732, 5.757], [1.252, 3.99, 11.384], [7.649, 8.38, 6.562], [3.836, 6.4, 8.53], [9.908, 4.815, 6.252], [5.872, 1.86, 6.108], [9.376, 10.396, 11.249], [5.21, 6.528, 7.679], [1.173, 7.868, 10.125], [8.218, 2.297, 12.138], [7.77, 8.082, 8.173], [5.293, 6.82, 11.143], [9.249, 6.911, 10.049], [9.162, 8.438, 5.925], [3.307, 0.58, 8.052], [7.902, 6.811, 9.175], [9.525, 1.344, 12.01], [0.482, 3.508, 12.75], [0.934, 4.253, 6.146], [2.75, 4.22, 11.944], [4.21, 3.451, 8.938], [7.168, 1.215, 9.845], [4.633, 0.089, 12.706], [1.035, 9.263, 9.286], [4.773, 9.122, 13.371], [0.987, 2.714, 5.525], [4.775, 3.558, 10.402], [1.383, 4.032, 7.676], [1.86, 5.415, 5.513], [4.829, 0.07, 7.801], [1.129, 2.896, 10.172], [7.753, 2.57, 10.583], [2.594, 0.757, 6.597], [7.766, 3.491, 6.593], [7.007, 1.411, 12.812], [0.278, 0.039, 5.717], [2.464, 6.873, 5.983], [5.195, 8.033, 12.244], [0.528, 1.597, 7.906], [0.161, 6.796, 10.855], [1.073, 1.298, 6.376], [5.083, 6.683, 20.954], [2.585, 0.783, 15.223], [8.808, 5.169, 20.565], [2.519, 8.654, 24.193], [1.049, 8.657, 22.799], [0.667, 4.609, 15.089], [9.02, 8.665, 22.592], [2.521, 1.652, 24.192], [9.084, 8.673, 20.482], [2.222, 0.47, 19.995], [7.044, 3.291, 16.94], [1.374, 10.405, 24.613], [10.081, 1.513, 18.887], [2.52, 5.15, 24.19], [10.437, 3.403, 23.077], [2.44, 3.492, 20.131], [7.774, 5.156, 24.177], [3.818, 6.903, 24.562], [5.183, 6.905, 23.087], [3.606, 1.728, 20.503], [3.817, 10.403, 24.568], [9.586, 3.493, 17.418], [10.038, 10.463, 21.01], [9.842, 10.09, 17.135], [9.02, 1.655, 22.595], [7.663, 10.14, 20.231], [1.052, 5.153, 22.794], [5.181, 10.404, 23.089], [3.735, 5.206, 20.481], [5.043, 0.296, 20.744], [0.301, 8.735, 19.261], [8.476, 3.626, 13.04], [3.766, 8.658, 22.607], [10.171, 3.249, 20.856], [10.255, 6.882, 20.907], [4.982, 3.394, 20.874], [2.066, 9.47, 17.058], [6.295, 8.656, 22.793], [5.184, 3.404, 23.086], [0.758, 3.331, 18.986], [4.698, 1.987, 18.608], [6.298, 1.653, 22.8], [1.835, 1.906, 17.74], [10.439, 6.905, 23.075], [1.035, 10.483, 18.522], [9.07, 6.908, 24.545], [6.627, 10.402, 24.611], [7.772, 8.656, 24.178], [9.023, 5.156, 22.592], [6.256, 6.867, 19.346], [1.373, 3.405, 24.613], [9.069, 10.407, 24.555], [3.77, 1.651, 22.606], [5.643, 8.584, 18.77], [3.571, 1.835, 16.691], [0.057, 7.252, 17.099], [7.775, 1.653, 24.182], [10.435, 10.407, 23.08], [3.818, 3.4, 24.562], [6.015, 10.48, 19.042], [8.775, 1.542, 20.506], [6.298, 5.156, 22.792], [6.628, 3.408, 24.608], [1.376, 6.902, 24.608], [2.522, 6.583, 19.862], [9.068, 3.406, 24.548], [0.827, 6.764, 19.008], [3.769, 5.15, 22.606], [6.216, 3.442, 19.101], [1.051, 1.656, 22.798], [6.629, 6.906, 24.606], [3.415, 8.816, 14.243], [7.385, 1.676, 18.889], [7.156, 0.022, 16.877], [0.754, 9.323, 14.67], [9.924, 3.687, 14.159], [4.574, 10.348, 17.097], [7.625, 3.51, 20.553], [5.054, 5.161, 18.886], [10.206, 5.118, 19.174], [0.751, 5.303, 10.604], [9.72, 2.291, 15.007], [5.351, 1.518, 15.399], [2.704, 6.325, 15.765], [8.267, 4.469, 16.982], [8.619, 4.952, 15.424], [9.742, 8.131, 13.824], [8.309, 8.028, 18.498], [5.77, 10.488, 15.883], [1.648, 4.916, 17.81], [2.102, 4.9, 16.109], [3.359, 3.657, 16.007], [7.728, 6.907, 20.702], [2.236, 9.63, 15.33], [7.585, 5.272, 18.524], [8.508, 8.101, 15.664], [9.28, 8.385, 17.098], [8.768, 1.47, 17.024]]}, "structure_after_r2SCAN": {"cell_angstrom": [10.5, 10.5, 30.0], "elements": "O O Si O Si O Si O O O O Si O Si O O Si O O O O O O Si O O O O Si O O O Si Si Si O O Si O O Si O Si O O Si Si O O Si O Si Si O Si Si O O O O O O O O O O O Si O O Si Si O O Hf Hf O O O Hf Hf O O O O Hf Hf O Hf O Hf Hf O O O O O O O Hf Hf O O O O O O O O O Hf Hf O O O Hf Hf O O Hf O Hf O O O O Hf O Hf Hf O Hf Hf O O O O O Hf O Hf O O O O O O V O O O O O O O O V O Lu O V O V O O V O O V Lu", "tags": "00001100111011010101000000110000100001011011001110101111010001100100101011122122111212212221211121221111211112211212122221222111222112221212122111111111111111111111111111", "positions_angstrom": [[2.664, 7.051, 7.603], [5.564, 3.476, 8.075], [6.219, 0.589, 7.105], [2.446, 10.055, 9.015], [4.394, 4.077, 11.838], [8.05, 10.475, 10.36], [6.163, 3.412, 6.574], [1.375, 8.033, 5.57], [6.225, 9.292, 14.374], [6.731, 6.686, 10.244], [9.285, 9.308, 12.338], [8.824, 4.387, 7.392], [5.137, 5.503, 12.064], [5.563, 1.412, 12.151], [7.292, 1.156, 8.217], [0.143, 6.759, 12.356], [5.41, 6.345, 6.081], [4.132, 6.986, 10.019], [6.736, 7.254, 5.771], [0.141, 10.251, 10.198], [0.376, 8.959, 7.822], [8.032, 5.595, 8.072], [9.531, 3.603, 8.632], [0.558, 3.048, 8.654], [3.46, 4.846, 8.653], [6.916, 9.828, 6.37], [4.801, 2.76, 12.694], [5.718, 1.142, 10.535], [0.179, 8.973, 6.224], [4.008, 6.889, 5.387], [3.392, 2.081, 8.675], [5.607, 4.732, 5.757], [1.35, 4.047, 11.257], [7.649, 8.38, 6.562], [3.836, 6.4, 8.53], [9.908, 4.815, 6.252], [5.872, 1.86, 6.108], [9.419, 10.436, 11.23], [5.21, 6.528, 7.679], [1.205, 7.911, 10.117], [8.29, 2.371, 12.077], [7.77, 8.082, 8.173], [5.358, 6.807, 11.091], [9.29, 6.922, 10.013], [9.162, 8.438, 5.925], [3.307, 0.58, 8.052], [7.937, 6.808, 9.152], [9.57, 1.38, 11.987], [0.558, 3.546, 12.588], [0.934, 4.253, 6.146], [2.806, 4.317, 11.882], [4.21, 3.451, 8.938], [7.2, 1.244, 9.833], [4.764, 0.114, 12.684], [1.036, 9.29, 9.265], [5.022, 9.134, 13.262], [0.987, 2.714, 5.525], [4.811, 3.593, 10.389], [1.383, 4.032, 7.676], [1.86, 5.415, 5.513], [4.829, 0.07, 7.801], [1.198, 2.885, 10.134], [7.816, 2.607, 10.526], [2.594, 0.757, 6.597], [7.766, 3.491, 6.593], [7.068, 1.522, 12.769], [0.278, 0.039, 5.717], [2.464, 6.873, 5.983], [5.373, 8.075, 12.113], [0.528, 1.597, 7.906], [0.222, 6.779, 10.757], [1.073, 1.298, 6.376], [5.594, 6.665, 20.678], [2.96, 0.777, 15.035], [9.319, 5.163, 20.302], [3.068, 8.63, 23.908], [1.598, 8.633, 22.515], [0.997, 4.55, 14.884], [9.568, 8.642, 22.308], [3.07, 1.628, 23.908], [9.587, 8.635, 20.218], [2.767, 0.407, 19.767], [7.467, 3.306, 16.717], [1.922, 10.382, 24.329], [10.557, 1.546, 18.627], [3.069, 5.126, 23.906], [10.986, 3.38, 22.793], [2.964, 3.474, 19.862], [8.322, 5.132, 23.892], [4.367, 6.879, 24.278], [5.732, 6.881, 22.802], [4.122, 1.705, 20.228], [4.366, 10.38, 24.283], [10.027, 3.516, 17.175], [10.594, 10.444, 20.689], [10.266, 10.097, 16.946], [9.569, 1.631, 22.31], [8.19, 10.125, 19.972], [1.601, 5.129, 22.51], [5.73, 10.381, 22.805], [4.255, 5.187, 20.202], [5.569, 0.283, 20.479], [0.762, 8.676, 18.966], [8.588, 3.706, 12.954], [4.314, 8.635, 22.322], [10.703, 3.239, 20.594], [10.777, 6.857, 20.629], [5.506, 3.375, 20.611], [2.46, 9.456, 16.895], [6.844, 8.632, 22.509], [5.733, 3.38, 22.802], [1.274, 3.336, 18.731], [5.186, 1.981, 18.342], [6.846, 1.629, 22.516], [2.307, 1.884, 17.537], [10.987, 6.881, 22.791], [1.47, 10.487, 18.379], [9.619, 6.884, 24.26], [7.176, 10.379, 24.327], [8.321, 8.632, 23.894], [9.572, 5.133, 22.307], [6.771, 6.86, 19.083], [1.922, 3.381, 24.329], [9.617, 10.384, 24.271], [4.318, 1.628, 22.322], [6.143, 8.563, 18.494], [4.002, 1.854, 16.43], [0.502, 7.222, 16.804], [8.324, 1.63, 23.898], [10.984, 10.384, 22.795], [4.366, 3.376, 24.278], [6.531, 10.447, 18.784], [9.281, 1.529, 20.241], [6.846, 5.132, 22.508], [7.177, 3.384, 24.323], [1.924, 6.878, 24.324], [3.031, 6.54, 19.568], [9.617, 3.382, 24.264], [1.343, 6.726, 18.701], [4.318, 5.127, 22.322], [6.71, 3.412, 18.854], [1.6, 1.632, 22.513], [7.178, 6.883, 24.322], [3.727, 8.743, 14.178], [7.874, 1.66, 18.651], [7.578, 0.026, 16.669], [1.078, 9.328, 14.5], [10.089, 3.752, 14.013], [4.984, 10.319, 16.865], [8.146, 3.498, 20.288], [5.574, 5.142, 18.617], [10.712, 5.11, 18.911], [0.84, 5.318, 10.42], [9.914, 2.312, 14.803], [5.761, 1.53, 15.212], [3.065, 6.297, 15.405], [8.7, 4.473, 16.753], [9.0, 5.033, 15.196], [10.022, 8.109, 13.721], [8.777, 7.987, 18.299], [6.182, 10.489, 15.679], [2.131, 4.906, 17.524], [2.48, 4.875, 15.789], [3.732, 3.63, 15.672], [8.226, 6.883, 20.475], [2.566, 9.633, 15.176], [8.108, 5.279, 18.283], [8.837, 8.118, 15.559], [9.749, 8.382, 16.912], [9.201, 1.471, 16.78]]}, "run_times": ["melt and quench of 2 cells with the learned potential PET-MAD, 64 runs (170 atoms): 2,165 to 5,495 s each on 4 vCPUs (AMD EPYC, Intel Xeon).", "r²SCAN relaxation, 128 runs (170 atoms): 115 to 897 s each on 16 vCPUs (AMD EPYC, Intel Xeon).", "HSE06 single point, 4 runs (170 atoms): 672 to 1,406 s each on 16 vCPUs (AMD EPYC, Intel Xeon)."]}